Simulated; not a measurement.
{"material": "amorphous Ta₀.₆Zr₀.₄O₂.₃ on GaN", "family": "amorphous insulators on GaN and silicon carbide", "design": {"channel": "GaN", "host": "Ta", "guest": "Zr", "share": 0.4, "nitrogen": 0}, "what": "one periodic stack of amorphous Ta₀.₆Zr₀.₄O₂.₃ and GaN(0001), with two interfaces", "formula": "Ga120Ta18Zr12H18N120O78", "method": "Quenched from the melt with the learned potential PET-MAD, and partly relaxed in r²SCAN with the channel's inner planes held. The barriers use this stack's line-up, HSE06 edges for the channel, and dielectric-dependent PBE0 edges for the vibrating glass. The channel is two mirrored halves, whose backs are capped with hydrogen and face each other across a gap.", "check_against_measurements": {"summary": "Barriers for holes were compared with 18 photoemission values from three groups, mostly of simple oxides on GaN. A change of insulator within one group's values was 0.63 eV off, against 1.03 eV for predicting no change, but among the metal oxides alone it was hardly better than predicting no change. Barriers for electrons failed the same check (1.6 eV off, no better than no change), and oxynitrides, the interface's own dipole and the other properties are unchecked.", "properties": {"barrier for holes": {"bar": "missed, with an error in a change of 0.63 eV, where 0.5 was allowed and predicting no change gives 1.03", "least_change_taken_as_resolved": "0.65 eV"}}, "failed": {"barrier for electrons": "an error in a change of 1.63 eV, against a bar of 0.50 and 1.60 for predicting no change"}}, "known_limit": "Against 12 measured cases on GaN and SiC, ten of this method's conduction edges were within about 0.8 eV, as often high as low. MgO's was about 3 eV too low, and that of an oxide of Al and Ti 1.5 eV too high. So a change in the barrier for electrons between insulators was no better than predicting none.", "caveats": ["By our own rule, a cell is partly crystallised if its cations' strongest Bragg peak is over half a perfect crystal's. Glassy ones have 0.15 to 0.4 of it, and some lie between.", "The hybrid's gaps of these glasses can miss those of real films by about 2 eV either way. Silica's is 9.9 eV against a measured 8.9 (Afanas'ev and Stesmans, 2000), and MgO's barriers on GaN are 2.3 eV for holes and 0.1 for electrons, against a measured 1.2 and 2.8 (Supardan and colleagues, 2019)."], "against_photoemission": "This very pair wasn't compared. In the check's Ta₂O₅ on GaN, the insulator's conduction edge over the channel's valence edge is 0.78 eV above one group's measured value, and the barrier for holes is 0.44 eV above one group's measured value. This design may miss by another amount.", "quench_ps": 13.8, "partly_crystallised": false, "strongest_bragg_peak_of_the_cations": 0.327, "barriers_ev": {"electrons": 1.226, "holes": 1.106}, "r2scan_gap_at_one_k_point_ev": 2.311, "largest_force_left_ev_angstrom": 0.114, "structure_from_learned_potential": {"lattice_angstrom": [[9.567, 5.524, 0.0], [-9.567, 5.524, 0.0], [0.0, 0.0, 44.921]], "sites_fractional": [["Ga", 0.9982, 0.4996, 0.6232], ["Ga", 0.179, 0.8363, 0.6278], ["Ga", 0.9976, 0.0031, 0.6252], ["Ga", 0.1662, 0.3306, 0.6237], ["Ga", 0.328, 0.6587, 0.6264], ["Ga", 0.3261, 0.1617, 0.625], ["Ga", 0.4979, 0.4993, 0.6246], ["Ga", 0.6661, 0.8367, 0.6245], ["Ga", 0.5041, 0.0025, 0.6226], ["Ga", 0.6638, 0.3325, 0.6248], ["Ga", 0.8391, 0.6733, 0.6273], ["Ga", 0.8345, 0.1675, 0.6217], ["N", 0.1655, 0.6663, 0.6111], ["N", 0.3349, 0.0004, 0.6102], ["N", 0.1636, 0.1648, 0.6091], ["N", 0.3322, 0.4985, 0.6095], ["N", 0.4934, 0.8279, 0.6109], ["N", 0.4966, 0.33, 0.6116], ["N", 0.6694, 0.6681, 0.6122], ["N", 0.8331, 0.0008, 0.6088], ["N", 0.6689, 0.1705, 0.6091], ["N", 0.8309, 0.5029, 0.6113], ["N", 0.0086, 0.8378, 0.6129], ["N", 0.002, 0.3358, 0.6096], ["Ga", 0.1674, 0.6675, 0.5674], ["Ga", 0.3325, 0.9996, 0.567], ["Ga", 0.166, 0.1662, 0.5666], ["Ga", 0.333, 0.5001, 0.5668], ["Ga", 0.4986, 0.8318, 0.5672], ["Ga", 0.4991, 0.3324, 0.5674], ["Ga", 0.6675, 0.6669, 0.5677], ["Ga", 0.8337, 0.9999, 0.5662], ["Ga", 0.6668, 0.1674, 0.5662], ["Ga", 0.8328, 0.5009, 0.5673], ["Ga", 0.002, 0.8342, 0.5683], ["Ga", 0.001, 0.3339, 0.5664], ["N", 0.0, 0.5, 0.5525], ["N", 0.1667, 0.8333, 0.5525], ["N", 0.0, 0.0, 0.5525], ["N", 0.1667, 0.3333, 0.5525], ["N", 0.3333, 0.6667, 0.5525], ["N", 0.3333, 0.1667, 0.5525], ["N", 0.5, 0.5, 0.5525], ["N", 0.6667, 0.8333, 0.5525], ["N", 0.5, 0.0, 0.5525], ["N", 0.6667, 0.3333, 0.5525], ["N", 0.8333, 0.6667, 0.5525], ["N", 0.8333, 0.1667, 0.5525], ["Ga", 0.0, 0.5, 0.509], ["Ga", 0.1667, 0.8333, 0.509], ["Ga", 0.0, 0.0, 0.509], ["Ga", 0.1667, 0.3333, 0.509], ["Ga", 0.3333, 0.6667, 0.509], ["Ga", 0.3333, 0.1667, 0.509], ["Ga", 0.5, 0.5, 0.509], ["Ga", 0.6667, 0.8333, 0.509], ["Ga", 0.5, 0.0, 0.509], ["Ga", 0.6667, 0.3333, 0.509], ["Ga", 0.8333, 0.6667, 0.509], ["Ga", 0.8333, 0.1667, 0.509], ["N", 0.1667, 0.6667, 0.4947], ["N", 0.3333, 1.0, 0.4947], ["N", 0.1667, 0.1667, 0.4947], ["N", 0.3333, 0.5, 0.4947], ["N", 0.5, 0.8333, 0.4947], ["N", 0.5, 0.3333, 0.4947], ["N", 0.6667, 0.6667, 0.4947], ["N", 0.8333, 1.0, 0.4947], ["N", 0.6667, 0.1667, 0.4947], ["N", 0.8333, 0.5, 0.4947], ["N", 0.0, 0.8333, 0.4947], ["N", 1.0, 0.3333, 0.4947], ["Ga", 0.1667, 0.6667, 0.4512], ["Ga", 0.3333, 1.0, 0.4512], ["Ga", 0.1667, 0.1667, 0.4512], ["Ga", 0.3333, 0.5, 0.4512], ["Ga", 0.5, 0.8333, 0.4512], ["Ga", 0.5, 0.3333, 0.4512], ["Ga", 0.6667, 0.6667, 0.4512], ["Ga", 0.8333, 1.0, 0.4512], ["Ga", 0.6667, 0.1667, 0.4512], ["Ga", 0.8333, 0.5, 0.4512], ["Ga", 0.0, 0.8333, 0.4512], ["Ga", 1.0, 0.3333, 0.4512], ["N", 0.0, 0.5, 0.4369], ["N", 0.1667, 0.8333, 0.4369], ["N", 0.0, 0.0, 0.4369], ["N", 0.1667, 0.3333, 0.4369], ["N", 0.3333, 0.6667, 0.4369], ["N", 0.3333, 0.1667, 0.4369], ["N", 0.5, 0.5, 0.4369], ["N", 0.6667, 0.8333, 0.4369], ["N", 0.5, 0.0, 0.4369], ["N", 0.6667, 0.3333, 0.4369], ["N", 0.8333, 0.6667, 0.4369], ["N", 0.8333, 0.1667, 0.4369], ["Ga", 0.0, 0.5, 0.3933], ["Ga", 0.1667, 0.8333, 0.3933], ["Ga", 0.0, 0.0, 0.3933], ["Ga", 0.1667, 0.3333, 0.3933], ["Ga", 0.3333, 0.6667, 0.3933], ["Ga", 0.3333, 0.1667, 0.3933], ["Ga", 0.5, 0.5, 0.3933], ["Ga", 0.6667, 0.8333, 0.3933], ["Ga", 0.5, 0.0, 0.3933], ["Ga", 0.6667, 0.3333, 0.3933], ["Ga", 0.8333, 0.6667, 0.3933], ["Ga", 0.8333, 0.1667, 0.3933], ["N", 0.1667, 0.6667, 0.3791], ["N", 0.3333, 1.0, 0.3791], ["N", 0.1667, 0.1667, 0.3791], ["N", 0.3333, 0.5, 0.3791], ["N", 0.5, 0.8333, 0.3791], ["N", 0.5, 0.3333, 0.3791], ["N", 0.6667, 0.6667, 0.3791], ["N", 0.8333, 1.0, 0.3791], ["N", 0.6667, 0.1667, 0.3791], ["N", 0.8333, 0.5, 0.3791], ["N", 0.0, 0.8333, 0.3791], ["N", 1.0, 0.3333, 0.3791], ["H", 0.3333, 1.0, 0.3564], ["H", 0.1667, 0.1667, 0.3564], ["H", 0.3333, 0.5, 0.3564], ["H", 0.5, 0.8333, 0.3564], ["H", 0.6667, 0.6667, 0.3564], ["H", 0.6667, 0.1667, 0.3564], ["H", 0.8333, 0.5, 0.3564], ["H", 0.0, 0.8333, 0.3564], ["H", 1.0, 0.3333, 0.3564], ["Ga", 0.9977, 0.5024, 0.9991], ["Ga", 0.1641, 0.8338, 0.9985], ["Ga", 0.9989, 0.0024, 0.0014], ["Ga", 0.1632, 0.3332, 0.0025], ["Ga", 0.336, 0.6699, 0.0007], ["Ga", 0.3297, 0.169, 0.0014], ["Ga", 0.4948, 0.5003, 0.0014], ["Ga", 0.6661, 0.8371, 0.9977], ["Ga", 0.4995, 0.0047, 0.0016], ["Ga", 0.6648, 0.338, 0.9994], ["Ga", 0.8251, 0.6669, 0.9974], ["Ga", 0.8291, 0.1703, 0.0008], ["N", 0.1667, 0.6679, 0.013], ["N", 0.3289, 0.0005, 0.0139], ["N", 0.1627, 0.1671, 0.0159], ["N", 0.3296, 0.5014, 0.0153], ["N", 0.5009, 0.8362, 0.0143], ["N", 0.4981, 0.3343, 0.0144], ["N", 0.6621, 0.6697, 0.0138], ["N", 0.8309, 0.003, 0.0136], ["N", 0.6639, 0.1724, 0.0151], ["N", 0.8319, 0.5054, 0.0135], ["N", 0.9952, 0.8316, 0.0129], ["N", 0.9974, 0.3361, 0.0145], ["Ga", 0.1666, 0.6667, 0.0572], ["Ga", 0.3324, 0.9996, 0.0576], ["Ga", 0.1662, 0.1665, 0.0587], ["Ga", 0.3332, 0.5005, 0.0583], ["Ga", 0.5009, 0.8334, 0.0577], ["Ga", 0.5004, 0.3334, 0.0579], ["Ga", 0.6668, 0.6678, 0.0573], ["Ga", 0.8325, 0.0001, 0.0575], ["Ga", 0.6664, 0.1679, 0.0581], ["Ga", 0.8332, 0.5011, 0.0571], ["Ga", 0.9991, 0.8322, 0.057], ["Ga", 0.9995, 0.3339, 0.0579], ["N", 0.0, 0.5, 0.0721], ["N", 0.1667, 0.8333, 0.0721], ["N", 0.0, 0.0, 0.0721], ["N", 0.1667, 0.3333, 0.0721], ["N", 0.3333, 0.6667, 0.0721], ["N", 0.3333, 0.1667, 0.0721], ["N", 0.5, 0.5, 0.0721], ["N", 0.6667, 0.8333, 0.0721], ["N", 0.5, 0.0, 0.0721], ["N", 0.6667, 0.3333, 0.0721], ["N", 0.8333, 0.6667, 0.0721], ["N", 0.8333, 0.1667, 0.0721], ["Ga", 0.0, 0.5, 0.1156], ["Ga", 0.1667, 0.8333, 0.1156], ["Ga", 0.0, 0.0, 0.1156], ["Ga", 0.1667, 0.3333, 0.1156], ["Ga", 0.3333, 0.6667, 0.1156], ["Ga", 0.3333, 0.1667, 0.1156], ["Ga", 0.5, 0.5, 0.1156], ["Ga", 0.6667, 0.8333, 0.1156], ["Ga", 0.5, 0.0, 0.1156], ["Ga", 0.6667, 0.3333, 0.1156], ["Ga", 0.8333, 0.6667, 0.1156], ["Ga", 0.8333, 0.1667, 0.1156], ["N", 0.1667, 0.6667, 0.1299], ["N", 0.3333, 1.0, 0.1299], ["N", 0.1667, 0.1667, 0.1299], ["N", 0.3333, 0.5, 0.1299], ["N", 0.5, 0.8333, 0.1299], ["N", 0.5, 0.3333, 0.1299], ["N", 0.6667, 0.6667, 0.1299], ["N", 0.8333, 1.0, 0.1299], ["N", 0.6667, 0.1667, 0.1299], ["N", 0.8333, 0.5, 0.1299], ["N", 0.0, 0.8333, 0.1299], ["N", 1.0, 0.3333, 0.1299], ["Ga", 0.1667, 0.6667, 0.1735], ["Ga", 0.3333, 1.0, 0.1735], ["Ga", 0.1667, 0.1667, 0.1735], ["Ga", 0.3333, 0.5, 0.1735], ["Ga", 0.5, 0.8333, 0.1735], ["Ga", 0.5, 0.3333, 0.1735], ["Ga", 0.6667, 0.6667, 0.1735], ["Ga", 0.8333, 1.0, 0.1735], ["Ga", 0.6667, 0.1667, 0.1735], ["Ga", 0.8333, 0.5, 0.1735], ["Ga", 0.0, 0.8333, 0.1735], ["Ga", 1.0, 0.3333, 0.1735], ["N", 0.0, 0.5, 0.1877], ["N", 0.1667, 0.8333, 0.1877], ["N", 0.0, 0.0, 0.1877], ["N", 0.1667, 0.3333, 0.1877], ["N", 0.3333, 0.6667, 0.1877], ["N", 0.3333, 0.1667, 0.1877], ["N", 0.5, 0.5, 0.1877], ["N", 0.6667, 0.8333, 0.1877], ["N", 0.5, 0.0, 0.1877], ["N", 0.6667, 0.3333, 0.1877], ["N", 0.8333, 0.6667, 0.1877], ["N", 0.8333, 0.1667, 0.1877], ["Ga", 0.0, 0.5, 0.2313], ["Ga", 0.1667, 0.8333, 0.2313], ["Ga", 0.0, 0.0, 0.2313], ["Ga", 0.1667, 0.3333, 0.2313], ["Ga", 0.3333, 0.6667, 0.2313], ["Ga", 0.3333, 0.1667, 0.2313], ["Ga", 0.5, 0.5, 0.2313], ["Ga", 0.6667, 0.8333, 0.2313], ["Ga", 0.5, 0.0, 0.2313], ["Ga", 0.6667, 0.3333, 0.2313], ["Ga", 0.8333, 0.6667, 0.2313], ["Ga", 0.8333, 0.1667, 0.2313], ["N", 0.1667, 0.6667, 0.2455], ["N", 0.3333, 1.0, 0.2455], ["N", 0.1667, 0.1667, 0.2455], ["N", 0.3333, 0.5, 0.2455], ["N", 0.5, 0.8333, 0.2455], ["N", 0.5, 0.3333, 0.2455], ["N", 0.6667, 0.6667, 0.2455], ["N", 0.8333, 1.0, 0.2455], ["N", 0.6667, 0.1667, 0.2455], ["N", 0.8333, 0.5, 0.2455], ["N", 0.0, 0.8333, 0.2455], ["N", 1.0, 0.3333, 0.2455], ["H", 0.3333, 1.0, 0.2682], ["H", 0.1667, 0.1667, 0.2682], ["H", 0.3333, 0.5, 0.2682], ["H", 0.5, 0.8333, 0.2682], ["H", 0.6667, 0.6667, 0.2682], ["H", 0.6667, 0.1667, 0.2682], ["H", 0.8333, 0.5, 0.2682], ["H", 0.0, 0.8333, 0.2682], ["H", 1.0, 0.3333, 0.2682], ["O", 0.2835, 0.2264, 0.8604], ["Ta", 0.1456, 0.1376, 0.6908], ["O", 0.1135, 0.4526, 0.7715], ["Zr", 0.8417, 0.8496, 0.929], ["O", 0.2625, 0.1141, 0.6636], ["O", 0.9744, 0.8008, 0.9136], ["O", 0.791, 0.6163, 0.729], ["Ta", 0.1875, 0.6329, 0.7863], ["O", 0.2362, 0.8184, 0.6681], ["O", 0.1377, 0.9236, 0.8364], ["O", 0.8114, 0.8668, 0.7146], ["O", 0.1707, 0.7932, 0.778], ["O", 0.6595, 0.7829, 0.7664], ["O", 0.425, 0.0279, 0.7749], ["Ta", 0.3241, 0.4653, 0.6905], ["O", 0.4555, 0.0782, 0.8689], ["O", 0.6934, 0.7012, 0.9024], ["O", 0.6497, 0.0859, 0.8225], ["Zr", 0.5469, 0.6407, 0.8692], ["O", 0.1494, 0.4574, 0.7126], ["O", 0.7789, 0.6679, 0.9571], ["O", 0.2034, 0.5489, 0.9118], ["O", 0.1883, 0.6612, 0.8274], ["Ta", 0.189, 0.5971, 0.8698], ["O", 0.6079, 0.9298, 0.8916], ["O", 0.9729, 0.4856, 0.9584], ["Ta", 0.1679, 0.8473, 0.9169], ["O", 0.6787, 0.3687, 0.9577], ["O", 0.2845, 0.2968, 0.7121], ["O", 0.38, 0.6716, 0.8667], ["O", 0.8772, 0.7075, 0.6682], ["O", 0.4257, 0.2053, 0.8192], ["O", 0.8247, 0.6663, 0.8446], ["O", 0.4886, 0.306, 0.9093], ["O", 0.1938, 0.0812, 0.7784], ["O", 0.6819, 0.1966, 0.9076], ["O", 0.3736, 0.7072, 0.7767], ["O", 0.4426, 0.5262, 0.9083], ["Ta", 0.8515, 0.1066, 0.8179], ["O", 0.0325, 0.153, 0.8353], ["O", 0.921, 0.7921, 0.7931], ["O", 0.1562, 0.8209, 0.9578], ["O", 0.5728, 0.4677, 0.8627], ["Ta", 0.8265, 0.3411, 0.9369], ["O", 0.3162, 0.7558, 0.7197], ["O", 0.7849, 0.1932, 0.7168], ["O", 0.3436, 0.8536, 0.9137], ["O", 0.8962, 0.1841, 0.7803], ["Ta", 0.7826, 0.4952, 0.8645], ["Zr", 0.1336, 0.6236, 0.6975], ["O", 0.5096, 0.9998, 0.9614], ["Zr", 0.5004, 0.7583, 0.741], ["Ta", 0.1582, 0.1414, 0.9343], ["O", 0.6777, 0.8865, 0.6627], ["Ta", 0.408, 0.9287, 0.6944], ["O", 0.7918, 0.9249, 0.8164], ["O", 0.68, 0.3373, 0.6671], ["O", 0.5144, 0.0354, 0.6627], ["O", 0.1223, 0.7176, 0.8832], ["Zr", 0.219, 0.9566, 0.7513], ["O", 0.1711, 0.3327, 0.961], ["O", 0.8417, 0.1963, 0.6629], ["Ta", 0.8235, 0.3318, 0.6862], ["O", 0.9492, 0.52, 0.851], ["O", 0.9699, 0.0615, 0.905], ["O", 0.6638, 0.3042, 0.8528], ["O", 0.0666, 0.7423, 0.7203], ["O", 0.7876, 0.485, 0.9063], ["O", 0.2945, 0.1723, 0.9616], ["O", 0.8355, 0.1646, 0.8606], ["O", 0.4705, 0.4825, 0.9605], ["O", 0.5736, 0.9303, 0.7134], ["Ta", 0.7247, 0.727, 0.7982], ["O", 0.9993, 0.1635, 0.7154], ["O", 0.0028, 0.0095, 0.9594], ["O", 0.2883, 0.6043, 0.6667], ["O", 0.4485, 0.5883, 0.7201], ["O", 0.9751, 0.0265, 0.6657], ["Zr", 0.8034, 0.502, 0.7626], ["O", 0.679, 0.5438, 0.7871], ["Ta", 0.9115, 0.7734, 0.707], ["Zr", 0.9854, 0.3039, 0.7407], ["O", 0.8118, 0.2006, 0.9611], ["O", 0.9128, 0.448, 0.7235], ["O", 0.6755, 0.2971, 0.7744], ["O", 0.2155, 0.0376, 0.9106], ["O", 0.368, 0.038, 0.7178], ["Zr", 0.7904, 0.0157, 0.6937], ["O", 0.9621, 0.5655, 0.7899], ["O", 0.951, 0.3169, 0.9076], ["O", 0.6789, 0.8577, 0.9559], ["O", 0.4654, 0.4882, 0.6645], ["O", 0.1255, 0.4062, 0.8602], ["Zr", 0.193, 0.1067, 0.8224], ["O", 0.1941, 0.2985, 0.9088], ["O", 0.9811, 0.4898, 0.6654], ["O", 0.369, 0.6661, 0.9586], ["Ta", 0.0197, 0.2349, 0.8823], ["Zr", 0.6164, 0.5005, 0.9301], ["Ta", 0.548, 0.1592, 0.7996], ["O", 0.5825, 0.6786, 0.8271], ["Ta", 0.4604, 0.2594, 0.8695], ["O", 0.1715, 0.3091, 0.6644], ["Zr", 0.0118, 0.7259, 0.8233], ["Ta", 0.2998, 0.4892, 0.9358], ["O", 0.091, 0.9751, 0.7166], ["Zr", 0.5053, 0.8676, 0.9345], ["Ta", 0.6344, 0.095, 0.8737]]}, "structure_after_r2scan": {"lattice_angstrom": [[9.567, 5.524, 0.0], [-9.567, 5.524, 0.0], [0.0, 0.0, 44.921]], "sites_fractional": [["Ga", 0.0, 0.4995, 0.6233], ["Ga", 0.18, 0.8355, 0.628], ["Ga", 0.9994, 0.0034, 0.6254], ["Ga", 0.1684, 0.3306, 0.6239], ["Ga", 0.3296, 0.6585, 0.6265], ["Ga", 0.3275, 0.1609, 0.625], ["Ga", 0.5004, 0.4997, 0.6244], ["Ga", 0.6681, 0.8373, 0.6247], ["Ga", 0.5054, 0.0023, 0.6224], ["Ga", 0.6657, 0.3324, 0.6253], ["Ga", 0.8414, 0.6737, 0.6273], ["Ga", 0.8363, 0.1679, 0.6218], ["N", 0.1672, 0.6661, 0.6112], ["N", 0.3359, 0.9995, 0.6102], ["N", 0.1653, 0.1648, 0.6092], ["N", 0.334, 0.4985, 0.6096], ["N", 0.4954, 0.828, 0.611], ["N", 0.4984, 0.3296, 0.6117], ["N", 0.6719, 0.6689, 0.6122], ["N", 0.835, 0.0014, 0.6089], ["N", 0.6707, 0.1709, 0.6092], ["N", 0.8327, 0.5029, 0.6115], ["N", 0.0101, 0.8381, 0.6129], ["N", 0.0042, 0.336, 0.6097], ["Ga", 0.1676, 0.6675, 0.5674], ["Ga", 0.3326, 0.9995, 0.567], ["Ga", 0.1662, 0.1663, 0.5666], ["Ga", 0.3331, 0.5001, 0.5668], ["Ga", 0.4988, 0.8316, 0.5673], ["Ga", 0.4994, 0.3323, 0.5675], ["Ga", 0.668, 0.6672, 0.5678], ["Ga", 0.834, 0.0, 0.5663], ["Ga", 0.6672, 0.1676, 0.5662], ["Ga", 0.8329, 0.5008, 0.5674], ["Ga", 0.0023, 0.8345, 0.5683], ["Ga", 0.0014, 0.334, 0.5664], ["N", 0.0, 0.5, 0.5525], ["N", 0.1667, 0.8333, 0.5525], ["N", 0.0, 0.0, 0.5525], ["N", 0.1667, 0.3333, 0.5525], ["N", 0.3333, 0.6667, 0.5525], ["N", 0.3333, 0.1667, 0.5525], ["N", 0.5, 0.5, 0.5525], ["N", 0.6667, 0.8333, 0.5525], ["N", 0.5, 0.0, 0.5525], ["N", 0.6667, 0.3333, 0.5525], ["N", 0.8333, 0.6667, 0.5525], ["N", 0.8333, 0.1667, 0.5525], ["Ga", 0.0, 0.5, 0.509], ["Ga", 0.1667, 0.8333, 0.509], ["Ga", 0.0, 0.0, 0.509], ["Ga", 0.1667, 0.3333, 0.509], ["Ga", 0.3333, 0.6667, 0.509], ["Ga", 0.3333, 0.1667, 0.509], ["Ga", 0.5, 0.5, 0.509], ["Ga", 0.6667, 0.8333, 0.509], ["Ga", 0.5, 0.0, 0.509], ["Ga", 0.6667, 0.3333, 0.509], ["Ga", 0.8333, 0.6667, 0.509], ["Ga", 0.8333, 0.1667, 0.509], ["N", 0.1667, 0.6667, 0.4947], ["N", 0.3333, 1.0, 0.4947], ["N", 0.1667, 0.1667, 0.4947], ["N", 0.3333, 0.5, 0.4947], ["N", 0.5, 0.8333, 0.4947], ["N", 0.5, 0.3333, 0.4947], ["N", 0.6667, 0.6667, 0.4947], ["N", 0.8333, 1.0, 0.4947], ["N", 0.6667, 0.1667, 0.4947], ["N", 0.8333, 0.5, 0.4947], ["N", 0.0, 0.8333, 0.4947], ["N", 1.0, 0.3333, 0.4947], ["Ga", 0.1667, 0.6667, 0.4512], ["Ga", 0.3333, 1.0, 0.4512], ["Ga", 0.1667, 0.1667, 0.4512], ["Ga", 0.3333, 0.5, 0.4512], ["Ga", 0.5, 0.8333, 0.4512], ["Ga", 0.5, 0.3333, 0.4512], ["Ga", 0.6667, 0.6667, 0.4512], ["Ga", 0.8333, 1.0, 0.4512], ["Ga", 0.6667, 0.1667, 0.4512], ["Ga", 0.8333, 0.5, 0.4512], ["Ga", 0.0, 0.8333, 0.4512], ["Ga", 1.0, 0.3333, 0.4512], ["N", 0.0, 0.5, 0.4369], ["N", 0.1667, 0.8333, 0.4369], ["N", 0.0, 0.0, 0.4369], ["N", 0.1667, 0.3333, 0.4369], ["N", 0.3333, 0.6667, 0.4369], ["N", 0.3333, 0.1667, 0.4369], ["N", 0.5, 0.5, 0.4369], ["N", 0.6667, 0.8333, 0.4369], ["N", 0.5, 0.0, 0.4369], ["N", 0.6667, 0.3333, 0.4369], ["N", 0.8333, 0.6667, 0.4369], ["N", 0.8333, 0.1667, 0.4369], ["Ga", 0.0, 0.5, 0.3933], ["Ga", 0.1667, 0.8333, 0.3933], ["Ga", 0.0, 0.0, 0.3933], ["Ga", 0.1667, 0.3333, 0.3933], ["Ga", 0.3333, 0.6667, 0.3933], ["Ga", 0.3333, 0.1667, 0.3933], ["Ga", 0.5, 0.5, 0.3933], ["Ga", 0.6667, 0.8333, 0.3933], ["Ga", 0.5, 0.0, 0.3933], ["Ga", 0.6667, 0.3333, 0.3933], ["Ga", 0.8333, 0.6667, 0.3933], ["Ga", 0.8333, 0.1667, 0.3933], ["N", 0.1667, 0.6667, 0.3791], ["N", 0.3333, 1.0, 0.3791], ["N", 0.1667, 0.1667, 0.3791], ["N", 0.3333, 0.5, 0.3791], ["N", 0.5, 0.8333, 0.3791], ["N", 0.5, 0.3333, 0.3791], ["N", 0.6667, 0.6667, 0.3791], ["N", 0.8333, 1.0, 0.3791], ["N", 0.6667, 0.1667, 0.3791], ["N", 0.8333, 0.5, 0.3791], ["N", 0.0, 0.8333, 0.3791], ["N", 1.0, 0.3333, 0.3791], ["H", 0.3333, 1.0, 0.3564], ["H", 0.1667, 0.1667, 0.3564], ["H", 0.3333, 0.5, 0.3564], ["H", 0.5, 0.8333, 0.3564], ["H", 0.6667, 0.6667, 0.3564], ["H", 0.6667, 0.1667, 0.3564], ["H", 0.8333, 0.5, 0.3564], ["H", 0.0, 0.8333, 0.3564], ["H", 1.0, 0.3333, 0.3564], ["Ga", 0.9984, 0.4997, 0.9986], ["Ga", 0.1656, 0.8314, 0.9985], ["Ga", 0.0002, 0.0002, 0.0012], ["Ga", 0.1645, 0.3312, 0.0023], ["Ga", 0.3373, 0.6667, 0.0004], ["Ga", 0.331, 0.1667, 0.0012], ["Ga", 0.4971, 0.4981, 0.0012], ["Ga", 0.6678, 0.8344, 0.9977], ["Ga", 0.5005, 0.002, 0.001], ["Ga", 0.6665, 0.3351, 0.9988], ["Ga", 0.8267, 0.6643, 0.9975], ["Ga", 0.8305, 0.1682, 0.0006], ["N", 0.1678, 0.6652, 0.0128], ["N", 0.3306, 0.9985, 0.0138], ["N", 0.1641, 0.1652, 0.0158], ["N", 0.3316, 0.4992, 0.0152], ["N", 0.502, 0.8336, 0.0141], ["N", 0.5, 0.332, 0.0143], ["N", 0.6638, 0.6676, 0.0139], ["N", 0.8324, 0.0012, 0.0135], ["N", 0.6652, 0.1701, 0.0147], ["N", 0.8331, 0.5026, 0.0133], ["N", 0.9968, 0.8297, 0.0129], ["N", 0.9986, 0.3343, 0.0144], ["Ga", 0.1667, 0.6662, 0.057], ["Ga", 0.3327, 0.9994, 0.0575], ["Ga", 0.1662, 0.1663, 0.0586], ["Ga", 0.3334, 0.5003, 0.0583], ["Ga", 0.5009, 0.8332, 0.0575], ["Ga", 0.5006, 0.3331, 0.0577], ["Ga", 0.6669, 0.6675, 0.0573], ["Ga", 0.8327, 0.9999, 0.0574], ["Ga", 0.6664, 0.1677, 0.0578], ["Ga", 0.8333, 0.5007, 0.057], ["Ga", 0.9992, 0.8319, 0.057], ["Ga", 0.9995, 0.3338, 0.0578], ["N", 0.0, 0.5, 0.0721], ["N", 0.1667, 0.8333, 0.0721], ["N", 0.0, 0.0, 0.0721], ["N", 0.1667, 0.3333, 0.0721], ["N", 0.3333, 0.6667, 0.0721], ["N", 0.3333, 0.1667, 0.0721], ["N", 0.5, 0.5, 0.0721], ["N", 0.6667, 0.8333, 0.0721], ["N", 0.5, 0.0, 0.0721], ["N", 0.6667, 0.3333, 0.0721], ["N", 0.8333, 0.6667, 0.0721], ["N", 0.8333, 0.1667, 0.0721], ["Ga", 0.0, 0.5, 0.1156], ["Ga", 0.1667, 0.8333, 0.1156], ["Ga", 0.0, 0.0, 0.1156], ["Ga", 0.1667, 0.3333, 0.1156], ["Ga", 0.3333, 0.6667, 0.1156], ["Ga", 0.3333, 0.1667, 0.1156], ["Ga", 0.5, 0.5, 0.1156], ["Ga", 0.6667, 0.8333, 0.1156], ["Ga", 0.5, 0.0, 0.1156], ["Ga", 0.6667, 0.3333, 0.1156], ["Ga", 0.8333, 0.6667, 0.1156], ["Ga", 0.8333, 0.1667, 0.1156], ["N", 0.1667, 0.6667, 0.1299], ["N", 0.3333, 1.0, 0.1299], ["N", 0.1667, 0.1667, 0.1299], ["N", 0.3333, 0.5, 0.1299], ["N", 0.5, 0.8333, 0.1299], ["N", 0.5, 0.3333, 0.1299], ["N", 0.6667, 0.6667, 0.1299], ["N", 0.8333, 1.0, 0.1299], ["N", 0.6667, 0.1667, 0.1299], ["N", 0.8333, 0.5, 0.1299], ["N", 0.0, 0.8333, 0.1299], ["N", 1.0, 0.3333, 0.1299], ["Ga", 0.1667, 0.6667, 0.1735], ["Ga", 0.3333, 1.0, 0.1735], ["Ga", 0.1667, 0.1667, 0.1735], ["Ga", 0.3333, 0.5, 0.1735], ["Ga", 0.5, 0.8333, 0.1735], ["Ga", 0.5, 0.3333, 0.1735], ["Ga", 0.6667, 0.6667, 0.1735], ["Ga", 0.8333, 1.0, 0.1735], ["Ga", 0.6667, 0.1667, 0.1735], ["Ga", 0.8333, 0.5, 0.1735], ["Ga", 0.0, 0.8333, 0.1735], ["Ga", 1.0, 0.3333, 0.1735], ["N", 0.0, 0.5, 0.1877], ["N", 0.1667, 0.8333, 0.1877], ["N", 0.0, 0.0, 0.1877], ["N", 0.1667, 0.3333, 0.1877], ["N", 0.3333, 0.6667, 0.1877], ["N", 0.3333, 0.1667, 0.1877], ["N", 0.5, 0.5, 0.1877], ["N", 0.6667, 0.8333, 0.1877], ["N", 0.5, 0.0, 0.1877], ["N", 0.6667, 0.3333, 0.1877], ["N", 0.8333, 0.6667, 0.1877], ["N", 0.8333, 0.1667, 0.1877], ["Ga", 0.0, 0.5, 0.2313], ["Ga", 0.1667, 0.8333, 0.2313], ["Ga", 0.0, 0.0, 0.2313], ["Ga", 0.1667, 0.3333, 0.2313], ["Ga", 0.3333, 0.6667, 0.2313], ["Ga", 0.3333, 0.1667, 0.2313], ["Ga", 0.5, 0.5, 0.2313], ["Ga", 0.6667, 0.8333, 0.2313], ["Ga", 0.5, 0.0, 0.2313], ["Ga", 0.6667, 0.3333, 0.2313], ["Ga", 0.8333, 0.6667, 0.2313], ["Ga", 0.8333, 0.1667, 0.2313], ["N", 0.1667, 0.6667, 0.2455], ["N", 0.3333, 1.0, 0.2455], ["N", 0.1667, 0.1667, 0.2455], ["N", 0.3333, 0.5, 0.2455], ["N", 0.5, 0.8333, 0.2455], ["N", 0.5, 0.3333, 0.2455], ["N", 0.6667, 0.6667, 0.2455], ["N", 0.8333, 1.0, 0.2455], ["N", 0.6667, 0.1667, 0.2455], ["N", 0.8333, 0.5, 0.2455], ["N", 0.0, 0.8333, 0.2455], ["N", 1.0, 0.3333, 0.2455], ["H", 0.3333, 1.0, 0.2682], ["H", 0.1667, 0.1667, 0.2682], ["H", 0.3333, 0.5, 0.2682], ["H", 0.5, 0.8333, 0.2682], ["H", 0.6667, 0.6667, 0.2682], ["H", 0.6667, 0.1667, 0.2682], ["H", 0.8333, 0.5, 0.2682], ["H", 0.0, 0.8333, 0.2682], ["H", 1.0, 0.3333, 0.2682], ["O", 0.2879, 0.2128, 0.8605], ["Ta", 0.1515, 0.1381, 0.6911], ["O", 0.1397, 0.4433, 0.7715], ["Zr", 0.8457, 0.8404, 0.9288], ["O", 0.2656, 0.1129, 0.6636], ["O", 0.9787, 0.7906, 0.9138], ["O", 0.7974, 0.615, 0.7285], ["Ta", 0.1998, 0.6216, 0.7862], ["O", 0.2373, 0.8157, 0.6684], ["O", 0.1302, 0.9115, 0.8333], ["O", 0.8152, 0.8671, 0.7148], ["O", 0.1786, 0.7831, 0.7794], ["O", 0.6635, 0.7732, 0.7663], ["O", 0.4386, 0.0289, 0.7741], ["Ta", 0.3314, 0.4664, 0.6903], ["O", 0.464, 0.0695, 0.8678], ["O", 0.6989, 0.69, 0.9023], ["O", 0.6606, 0.075, 0.8216], ["Zr", 0.5521, 0.6311, 0.8694], ["O", 0.1584, 0.4596, 0.7126], ["O", 0.7838, 0.6614, 0.957], ["O", 0.2076, 0.542, 0.9121], ["O", 0.1981, 0.6506, 0.8274], ["Ta", 0.1957, 0.591, 0.8704], ["O", 0.6111, 0.9176, 0.8919], ["O", 0.9752, 0.4802, 0.9577], ["Ta", 0.1724, 0.8399, 0.9166], ["O", 0.6813, 0.3599, 0.957], ["O", 0.2926, 0.2977, 0.7117], ["O", 0.3857, 0.6608, 0.8668], ["O", 0.8847, 0.7099, 0.6683], ["O", 0.431, 0.1965, 0.8189], ["O", 0.8342, 0.6526, 0.8416], ["O", 0.4951, 0.2968, 0.9081], ["O", 0.1956, 0.0657, 0.7775], ["O", 0.6885, 0.1877, 0.9062], ["O", 0.3877, 0.7098, 0.7769], ["O", 0.4464, 0.5158, 0.9082], ["Ta", 0.8613, 0.0977, 0.8166], ["O", 0.0432, 0.1528, 0.8357], ["O", 0.9109, 0.7356, 0.7868], ["O", 0.1626, 0.8203, 0.9579], ["O", 0.5788, 0.4598, 0.8614], ["Ta", 0.8329, 0.3341, 0.9357], ["O", 0.3208, 0.7559, 0.7202], ["O", 0.7909, 0.195, 0.717], ["O", 0.3445, 0.8379, 0.914], ["O", 0.9062, 0.1862, 0.7805], ["Ta", 0.7899, 0.4851, 0.8634], ["Zr", 0.1368, 0.6222, 0.698], ["O", 0.5139, 0.9943, 0.961], ["Zr", 0.5092, 0.7599, 0.7406], ["Ta", 0.1612, 0.1312, 0.9336], ["O", 0.6829, 0.8892, 0.6629], ["Ta", 0.4128, 0.9273, 0.6942], ["O", 0.8319, 0.9246, 0.811], ["O", 0.6845, 0.3386, 0.6674], ["O", 0.5165, 0.0335, 0.6624], ["O", 0.1305, 0.7176, 0.8812], ["Zr", 0.2248, 0.9432, 0.7506], ["O", 0.1753, 0.3297, 0.9611], ["O", 0.8455, 0.1985, 0.6629], ["Ta", 0.8279, 0.3331, 0.6866], ["O", 0.9596, 0.51, 0.8521], ["O", 0.978, 0.0524, 0.9047], ["O", 0.6724, 0.2959, 0.8507], ["O", 0.0736, 0.7452, 0.7217], ["O", 0.792, 0.4752, 0.9055], ["O", 0.2978, 0.1675, 0.9612], ["O", 0.8409, 0.1463, 0.8606], ["O", 0.4766, 0.4767, 0.9605], ["O", 0.5791, 0.9315, 0.7134], ["Ta", 0.728, 0.7155, 0.7976], ["O", 0.0059, 0.1657, 0.7155], ["O", 0.0052, 0.0033, 0.9594], ["O", 0.2936, 0.6053, 0.6669], ["O", 0.456, 0.5905, 0.7196], ["O", 0.9798, 0.0288, 0.6659], ["Zr", 0.815, 0.5184, 0.7649], ["O", 0.66, 0.5281, 0.7867], ["Ta", 0.9168, 0.7754, 0.7071], ["Zr", 0.9959, 0.3084, 0.7408], ["O", 0.8166, 0.1952, 0.9605], ["O", 0.9269, 0.4528, 0.7233], ["O", 0.6899, 0.3039, 0.7763], ["O", 0.2231, 0.0296, 0.9102], ["O", 0.3716, 0.0363, 0.7173], ["Zr", 0.7968, 0.0184, 0.6938], ["O", 0.9775, 0.5432, 0.7897], ["O", 0.9556, 0.3078, 0.9068], ["O", 0.6814, 0.8488, 0.9559], ["O", 0.4727, 0.4904, 0.6643], ["O", 0.1324, 0.4001, 0.8605], ["Zr", 0.1998, 0.1005, 0.821], ["O", 0.1989, 0.2899, 0.9089], ["O", 0.986, 0.4899, 0.6655], ["O", 0.3734, 0.6595, 0.9586], ["Ta", 0.0278, 0.2265, 0.8812], ["Zr", 0.6201, 0.4887, 0.9299], ["Ta", 0.5613, 0.1578, 0.7994], ["O", 0.6054, 0.6956, 0.8289], ["Ta", 0.4671, 0.2502, 0.8681], ["O", 0.1767, 0.3105, 0.6645], ["Zr", 0.0252, 0.71, 0.8219], ["Ta", 0.3054, 0.4822, 0.9359], ["O", 0.0957, 0.9746, 0.7166], ["Zr", 0.5103, 0.8604, 0.9347], ["Ta", 0.6413, 0.082, 0.8729]]}, "definitions": "The barrier for holes is the channel's valence edge less the insulator's, and that for electrons is the insulator's conduction edge less the channel's. By our own rule, the glass's valence edge passes over one filled level for every 20 anions, which in oxides usually puts it 0.2 to 0.7 eV under the highest, and with nitrogen can put it further. Its conduction edge passes over up to as many empty levels that are spread over fewer than ten atoms.", "run_times": ["r²SCAN and HSE06 on the channel's crystal (4 atoms): 11 s on 16 vCPUs (Intel Xeon).", "melt, quench and vibrations of the glass with PET-MAD, 6 runs (99 atoms): 1,758 to 2,033 s each on 4 vCPUs (AMD EPYC).", "r²SCAN relaxation of the glass in the DFT code, 6 runs (99 atoms): 160 to 727 s each on 16 vCPUs (AMD EPYC, Intel Xeon).", "levels of the glass in the DFT code, once with HSE06 and twice with dielectric-dependent PBE0, 6 runs (99 atoms): 276 to 419 s each on 16 vCPUs (AMD EPYC, Intel Xeon).", "melt and quench of the insulator on the channel with PET-MAD, 10 runs (276 atoms): 641 to 2,430 s each on 16 vCPUs (AMD EPYC, Intel Xeon).", "r²SCAN relaxation of the stack in the DFT code, 10 runs (366 atoms): 401 to 591 s each on 16 vCPUs (AMD EPYC, Intel Xeon)."]}